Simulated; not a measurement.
{"formula": "K3PdH5", "space_group": "P4/mbm", "property": "phonon spectrum", "method": {"name": "harmonic phonons by finite displacements in r²SCAN", "program": "The DFT code for the forces and phonopy 4.13 for the interpolation, with our own scripts for the force constants and sums", "known_error": "In our tests of r²SCAN on insulators without moments, the highest optical frequency at Γ, without any longitudinal shift, was typically 1.3% from the measured one (91 crystals) and the entropy at 298 K 1.2% (62), with nine in ten within about 6 and 4%, but one soft polar mode was 30% too low."}, "notes": ["The force constants are from frozen waves at 6 distinct wavevectors, on a superlattice that is at least 11 Å across.", "The LO–TO splitting is from Born charges and ε∞ found by perturbation theory with r²SCAN.", "The sums over the modes are given whether or not the crystal survives to each temperature, and leave out anharmonicity and thermal expansion.", "An instability between the calculated wavevectors could be missed, as could a weak one to a uniform strain.", "The Debye temperature is that of a Debye spectrum with the same mean frequency, and can lie far from the usual one, which rests on the sound waves.", "The dispersion's lines are in the reciprocal axes of the conventional cell, and run from Γ up to the wave that doubles the primitive cell. A point with * is interpolated, which is least sure for the lowest branches, and can make a real mode imaginary. At ζ = 0 the longitudinal modes have their shift for that direction.", "The remaining notes are on the crystal's structure and ground state.", "The gap in r²SCAN is typically 20 to 30% too narrow, by our tests."], "values": {"has_imaginary_modes": false, "highest_frequency_cm-1": 1918, "optical_frequencies_at_gamma_cm-1": [64, 65, 65, 71, 71, 78, 78, 91, 91, 102, 103, 108, 109, 111, 111, 114, 135, 139, 139, 152, 158, 288, 288, 315, 315, 333, 376, 480, 486, 695, 695, 722, 722, 755, 756, 756, 758, 761, 764, 776, 776, 784, 784, 1554, 1556, 1581, 1581, 1899, 1899, 1916, 1918], "frequencies_at_zone_boundary_cm-1": {"Z": [40, 40, 53, 53, 64, 64, 75, 75, 81, 81, 84, 88, 91, 101, 103, 111, 121, 121, 123, 129, 129, 134, 151, 161, 299, 299, 308, 319, 319, 328, 586, 626, 705, 705, 745, 745, 754, 754, 755, 756, 762, 764, 764, 764, 774, 779, 1554, 1554, 1574, 1630, 1903, 1903, 1916, 1917], "X": [43, 43, 50, 50, 63, 63, 68, 68, 80, 80, 82, 82, 107, 107, 113, 113, 124, 124, 125, 125, 136, 136, 153, 153, 289, 289, 305, 305, 346, 346, 492, 492, 712, 712, 743, 743, 756, 756, 762, 762, 764, 764, 777, 777, 784, 784, 1555, 1555, 1600, 1600, 1899, 1899, 1917, 1917], "R": [49, 49, 58, 58, 73, 73, 78, 78, 80, 80, 80, 80, 99, 99, 114, 114, 115, 115, 127, 127, 127, 127, 153, 153, 299, 299, 326, 326, 331, 331, 574, 574, 725, 725, 735, 735, 745, 745, 757, 757, 758, 758, 768, 768, 775, 775, 1556, 1556, 1594, 1594, 1904, 1904, 1916, 1916], "M": [53, 53, 55, 55, 56, 56, 58, 58, 84, 84, 87, 87, 117, 117, 118, 118, 119, 119, 119, 119, 139, 139, 149, 149, 288, 288, 297, 297, 327, 327, 500, 500, 705, 705, 751, 751, 756, 756, 762, 762, 763, 763, 772, 772, 804, 804, 1555, 1555, 1592, 1592, 1899, 1899, 1918, 1918], "A": [60, 60, 60, 60, 69, 69, 70, 70, 84, 84, 85, 85, 98, 98, 111, 111, 114, 114, 134, 134, 136, 136, 143, 143, 298, 298, 335, 335, 348, 348, 551, 551, 699, 699, 740, 740, 745, 745, 759, 759, 759, 759, 774, 774, 776, 776, 1556, 1556, 1589, 1589, 1904, 1904, 1916, 1916]}, "dispersion_cm-1": {"(ζ, 0, 0)": {"ζ = 0": [0, 0, 0, 64, 65, 70, 71, 72, 78, 88, 91, 91, 102, 103, 108, 109, 111, 114, 122, 135, 139, 150, 152, 158, 288, 288, 315, 315, 333, 376, 480, 486, 695, 717, 722, 755, 755, 756, 758, 761, 764, 775, 776, 781, 784, 785, 1554, 1556, 1581, 1618, 1899, 1899, 1916, 1918], "ζ = 1/4*": [21, 27, 38, 61, 66, 66, 70, 71, 79, 81, 85, 86, 104, 107, 111, 112, 114, 115, 128, 132, 134, 148, 150, 156, 288, 289, 310, 310, 335, 365, 485, 490, 702, 717, 728, 753, 755, 757, 758, 762, 764, 772, 776, 780, 784, 784, 1554, 1556, 1587, 1613, 1899, 1899, 1916, 1918], "ζ = 1/2": [43, 43, 50, 50, 63, 63, 68, 68, 80, 80, 82, 82, 107, 107, 113, 113, 124, 124, 125, 125, 136, 136, 153, 153, 289, 289, 305, 305, 346, 346, 492, 492, 712, 712, 743, 743, 756, 756, 762, 762, 764, 764, 777, 777, 784, 784, 1555, 1555, 1600, 1600, 1899, 1899, 1917, 1917]}, "(ζ, ζ, 0)": {"ζ = 0": [0, 0, 0, 64, 65, 70, 71, 72, 78, 88, 91, 91, 102, 103, 108, 109, 111, 114, 122, 135, 139, 150, 152, 158, 288, 288, 315, 315, 333, 376, 480, 486, 695, 717, 722, 755, 755, 756, 758, 761, 764, 775, 776, 781, 784, 785, 1554, 1556, 1581, 1618, 1899, 1899, 1916, 1918], "ζ = 1/4*": [29, 31, 55, 61, 62, 64, 65, 72, 78, 79, 80, 88, 107, 110, 114, 114, 115, 116, 130, 130, 135, 146, 149, 152, 288, 289, 305, 306, 331, 354, 490, 493, 699, 713, 738, 754, 755, 757, 758, 762, 763, 773, 774, 775, 789, 792, 1555, 1556, 1587, 1607, 1899, 1899, 1917, 1918], "ζ = 1/2": [53, 53, 55, 55, 56, 56, 58, 58, 84, 84, 87, 87, 117, 117, 118, 118, 119, 119, 119, 119, 139, 139, 149, 149, 288, 288, 297, 297, 327, 327, 500, 500, 705, 705, 751, 751, 756, 756, 762, 762, 763, 763, 772, 772, 804, 804, 1555, 1555, 1592, 1592, 1899, 1899, 1918, 1918]}, "(0, 0, ζ)": {"ζ = 0": [0, 0, 0, 64, 65, 65, 71, 71, 78, 78, 91, 91, 103, 108, 109, 111, 111, 114, 115, 139, 139, 148, 152, 158, 288, 288, 315, 315, 333, 376, 486, 598, 695, 695, 722, 722, 755, 756, 756, 758, 761, 765, 775, 776, 784, 784, 1556, 1581, 1581, 1630, 1899, 1899, 1916, 1918], "ζ = 1/4*": [28, 28, 53, 53, 56, 69, 69, 73, 78, 78, 91, 91, 96, 104, 107, 109, 113, 113, 126, 134, 134, 140, 154, 157, 294, 294, 317, 317, 330, 334, 544, 612, 700, 700, 733, 733, 752, 752, 755, 757, 762, 764, 775, 777, 777, 777, 1565, 1567, 1567, 1630, 1902, 1902, 1916, 1917], "ζ = 1/2": [40, 40, 53, 53, 64, 64, 75, 75, 81, 81, 84, 88, 91, 101, 103, 111, 121, 121, 123, 129, 129, 134, 151, 161, 299, 299, 308, 319, 319, 328, 586, 626, 705, 705, 745, 745, 754, 754, 755, 756, 762, 764, 764, 764, 774, 779, 1554, 1554, 1574, 1630, 1903, 1903, 1916, 1917]}}, "density_of_states": {"bin_width_cm-1": 100, "percent_of_modes": [23, 21, 4, 7, 1, 3, 0, 26, 0, 0, 0, 0, 0, 0, 0, 7, 1, 0, 1, 7]}, "mean_frequency_cm-1": 551, "mean_frequency_by_element_cm-1": {"K": 104, "Pd": 107, "H": 908}, "debye_temperature_of_the_mean_frequency_K": 1057, "widest_gap_cm-1": 750, "branch_groups": [{"branches": 24, "range_cm-1": [0, 161], "kinetic_energy_percent": {"K": 74, "Pd": 24}}, {"branches": 6, "range_cm-1": [288, 376], "kinetic_energy_percent": {"H": 98}}, {"branches": 2, "range_cm-1": [480, 626], "kinetic_energy_percent": {"H": 99}}, {"branches": 14, "range_cm-1": [695, 804], "kinetic_energy_percent": {"H": 99}}, {"branches": 4, "range_cm-1": [1554, 1630], "kinetic_energy_percent": {"H": 98}}, {"branches": 2, "range_cm-1": [1899, 1905], "kinetic_energy_percent": {"H": 100}}, {"branches": 2, "range_cm-1": [1916, 1918], "kinetic_energy_percent": {"H": 100}}], "zero_point_energy_meV_per_atom": 102.5, "vibrational_free_energy_meV_per_atom": {"50 K": 102, "100 K": 98, "200 K": 84, "298 K": 63, "600 K": -32, "1000 K": -207}, "vibrational_entropy_J_per_K_mol_atoms": {"50 K": 3.7, "100 K": 9.4, "200 K": 17.6, "298 K": 23.5, "600 K": 36.4, "1000 K": 47.4}, "isochoric_heat_capacity_J_per_K_mol_atoms": {"50 K": 6.3, "100 K": 10.1, "200 K": 13.6, "298 K": 16.1, "600 K": 20.5, "1000 K": 22.8}, "isochoric_specific_heat_at_298_K_J_per_g_K": 0.635, "mean_on_site_force_constant_N_per_m": {"K": 30, "Pd": 289, "H": 66}, "rms_displacement_along_one_axis_at_298_K_Å": {"K": 0.171, "Pd": 0.132, "H": 0.228}, "rms_displacement_along_one_axis_at_0_K_Å": {"K": 0.07, "Pd": 0.048, "H": 0.167}, "rms_displacement_by_axis_at_298_K_Å": {"K": {"c": 0.171, "perpendicular to c": 0.172}, "Pd": {"c": 0.126, "perpendicular to c": 0.136}, "H": {"c": 0.207, "perpendicular to c": 0.238}}}, "structure": {"cell": {"a": 7.347, "c": 5.788}, "sites": [["K", "2a", 0, 0, 0], ["K", "4h", 0.1833, 0.6833, 0.5], ["Pd", "2d", 0, 0.5, 0], ["H", "2b", 0, 0, 0.5], ["H", "8k", 0.3869, 0.8869, 0.1987]], "relaxed_in": "r²SCAN", "starting_structure": "a measured one, of the deuterated compound, from the Crystallography Open Database"}, "ground_state": {"method": "r²SCAN", "program": "dft", "energy_above_hull_meV_per_atom": 0, "magnetic_order": "none"}, "notes_on_the_results": {"notes": ["The optical frequencies at Γ are without the shift of the longitudinal modes, which takes none above the highest.", "The zone's boundary is listed only where a wave doubles the cell. The softest mode there has 75% of its kinetic energy on K and 24% on Pd. K moves furthest."]}, "run_times": {"this_property": ["r²SCAN single point (18 atoms, 64 k-points): 20 s on 4 vCPUs (AMD EPYC).", "r²SCAN single point, 42 runs: from 9 s (18 atoms, 64 k-points) to 33 s (36 atoms, 32 k-points) on 16 vCPUs, summing to 12 min.", "r²SCAN DFPT permittivity and Born charges with their ground state (18 atoms, 36 k-points, further k-points of its own for the field's response): 11 s on 16 vCPUs (AMD EPYC).", "phonopy, phonon spectrum and thermal properties from given force constants (18 atoms): 2 s on 4 vCPUs (AMD EPYC).", "phonopy, phonon density of states from given force constants (18 atoms): 1 s on 4 vCPUs (AMD EPYC).", "phonopy, phonon dispersion from given force constants (18 atoms): 1 s on 4 vCPUs (AMD EPYC).", "Together these used 3.3 vCPU-hours."]}}